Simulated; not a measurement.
{"formula": "HfNbRh6", "space_group": "P-6m2", "property": "optical response and colour of a metal", "method": {"name": "r²SCAN", "program": "dft", "known_error": "In our tests on 21 metals, its reflectance near 633 nm missed the measured one by 4 percentage points in the median, but by 19 to 28 in copper, TiN and AuAl₂, and in an earlier test by 38 in VN."}, "notes": ["The spectrum is that of independent particles, without local fields or spin–orbit coupling. The free electrons' damping isn't calculated, but taken as 0.1 eV. The transitions between bands are smeared by 0.1 eV, and their lifetimes, which would smooth peaks and dips, are left out.", "A reflectance is a flat surface's at normal incidence, and the colour is that of its mirror reflection in daylight. They and ε are means over polarisations. The film is free-standing and has that mean ε, and the sunlight is AM1.5G. The sphere is far smaller than the wavelength, and a value for a range is a mean over photon energy.", "The lowest plasmon is taken as the first energy at which ε₁ rises through zero with an ε₂ under 2, or under 5 if that zero is sharp. The strongest peak of energy loss can lie far higher. Over 8 eV ε₁ often grazes zero, so the plasmon can be many eV wide, and another zero could have counted. Its energy hasn't been tested against measurement."], "values": {"unscreened_plasma_energy_of_free_electrons_eV": 5.15, "least_unscreened_plasma_energy_over_polarisations_eV": 5.07, "polarisation_of_plasmon_and_onset": "none, as they are those of the mean ε", "lowest_plasmon_eV": 10.57, "interband_onset_eV": null, "reflectance_percent": {"450 nm": 66, "550 nm": 61, "633 nm": 58, "650 nm": 58}, "permittivity_at_633_nm": {"ε1": 13, "ε2": 33}, "interband_ε2": {"0.5 eV": 56, "0.75 eV": 41, "1 eV": 35, "1.25 eV": 32, "1.5 eV": 31, "2 eV": 34, "3 eV": 26, "5 eV": 12}, "colour_CIELAB": {"L*": 82, "a*": -1, "b*": -4, "C*": 4}, "sunlight_absorbed_by_an_opaque_piece_percent": 38, "daylight_through_a_10_nm_film_percent": 10, "width_of_hyperbolic_range_eV": 0.0, "absorption_of_a_small_sphere_in_water_um2_per_um3": {"400 to 700 nm": 7.4, "700 to 1350 nm": 3.9}, "mean_interband_ε2_from_800_to_2500_nm": 37}, "structure": {"cell": {"a": 5.547, "c": 4.432}, "sites": [["Hf", "1a", 0, 0, 0], ["Nb", "1d", "1/3", "2/3", 0.5], ["Rh", "3j", 0.5019, 0.4981, 0], ["Rh", "3k", 0.8287, 0.1713, 0.5]], "relaxed_in": "r²SCAN", "starting_structure": "a calculated one from the Alexandria database"}, "ground_state": {"method": "r²SCAN", "program": "dft", "energy_above_hull_meV_per_atom": 41, "magnetic_order": "none"}, "notes_on_the_results": {"notes": ["The free electrons' plasma energy is 5.15 eV (5.1 across c and 5.3 along c). The mean ε₁ first rises through zero at 1.07 eV, but with an ε₂ of 38 that is too damped to count as a plasmon. The lowest zero that is sharp, or has little loss, is the plasmon at 10.57 eV.", "Up to 8 eV, the mean ε₂ of the transitions between bands has a local peak of 42 at 2.4 eV. It is already over 1 at 0.3 eV, the lowest energy that is looked at, so no onset is given. A clear window, in which it stays under 1 just above the plasmon, is looked for only where the plasmon lies under 5 eV.", "The absorption of a small sphere of it in water has no strong, clear peak between 0.5 and 5 eV, but rises to 42 μm² per μm³ by 5 eV. The sphere's plasmon needs ε₁ near −3.5 and a small ε₂.", "From 0.99 eV to 1.12 eV, ε₁ is negative for one polarisation and positive for another. But to count as hyperbolic it has to be larger in size than ε₂ in both, and no such range is 0.05 eV wide. Within that stretch it comes nearest at 1.04 eV, where ε is −2.5 + 36i across c and 3.0 + 42i along c.", "The remaining notes are on the crystal's structure and ground state.", "The crystal lies 41 meV per atom above another structure of this formula, one built by analogy with a form of HfNbIr₆, in space group P4/mmm."]}, "run_times": {"this_property": ["r²SCAN single point with independent-particle optics (8 atoms, 640 k-points, 149 bands, k·p interpolation between the k-points): 1.7 min on 4 vCPUs (AMD EPYC)."]}}